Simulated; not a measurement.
{"formula": "CuMgGe2O6", "space_group": "C2/c", "property": "magnetic ground state among collinear orders", "method": {"name": "r²SCAN", "program": "dft", "known_error": "On insulators without a U in our tests, it told rightly whether a magnet has a net moment or is an antiferromagnet in 124 of 135, missed measured ordered moments by 0.4 μB on average, and gave an order to 9 of 22 that really have none. Its competing phases and elements may have used any of our builds. Put on one zero, their energies agreed within 0.13 meV per atom in nine of ten, but about one magnetic run in fifty ended in another state."}, "notes": ["The moments are spins alone, and a site's is that within a sphere whose radius is about 0.4 of its atom's shortest bond.", "A label such as O1 counts that element's sites, in the structure's order."], "caution": "Some of these results are doubtful; see the notes after them.", "values": {"magnetic_order": "antiferromagnetic", "kind_of_order_is_decided_in_this_method": true, "net_moment_μB_per_formula_unit": 0.0, "site_moments_μB": {"Cu": [0.71, -0.71], "O1": [0.08, -0.08]}, "list_of_orders": [{"order": "the ground state's order (spins opposed in none of the Cu–Cu pairs at 3.10 Å and all at 5.69 Å)", "energy_meV_per_magnetic_atom": -2.2}, {"order": "spins opposed in half of the Cu–Cu pairs at 3.10 Å and all at 5.69 Å", "energy_meV_per_magnetic_atom": -1.9}, {"order": "spins opposed in all of the Cu–Cu pairs at 3.10 Å and all at 5.69 Å", "energy_meV_per_magnetic_atom": -1.8}, {"order": "spins opposed in none of the Cu–Cu pairs at 3.10 Å and half at 5.69 Å", "energy_meV_per_magnetic_atom": -1.2}, {"order": "parallel spins", "energy_meV_per_magnetic_atom": 0}]}, "structure": {"cell": {"a": 9.66, "b": 9.175, "c": 5.096, "beta": 102.84}, "sites": [["Cu", "4e", 0, 0.0958, 0.25], ["Mg", "4e", 0, 0.7315, 0.25], ["Ge", "8f", 0.2003, 0.4062, 0.3036], ["O", "8f", 0.1132, 0.096, 0.6174], ["O", "8f", 0.1193, 0.2619, 0.1216], ["O", "8f", 0.1415, 0.4314, 0.6109]], "relaxed_in": "r²SCAN", "starting_structure": "a calculated one from the Alexandria database"}, "ground_state": {"method": "r²SCAN", "program": "dft", "energy_above_hull_meV_per_atom": 52}, "notes_on_the_results": {"notes": ["By their coarse meshes of k-points, the list's energies can be several meV off.", "In a separate calculation of its elastic constants at 0 K, a strain lowered the structure's energy, so it came out mechanically unstable. These values are for it undistorted.", "Learned potentials relaxed some other structures of this formula and put them higher, and DFT didn't calculate them, so one may still be lower.", "Spins are parallel out to 5.10 Å, and opposed in all of the Cu–Cu pairs at 5.69 Å and in all at 6.58 Å. The spins form alternating (100) layers, 4.7 Å apart.", "This is the lowest state found from 11 collinear starts. The list's distances and energies, per Cu, are from rougher runs with fewer k-points, on the structure relaxed from parallel spins. With the full k-points, and relaxed only where that promised a gain, this state lies 2.2 meV per Cu below parallel spins. Relaxing this order promised next to no gain, so its structure is the one to which the parallel start relaxed. The list leaves out further states, from −0.7 up.", "Without a U, the gap in r²SCAN of a compound with moments on an open d shell can be several times too narrow."]}}